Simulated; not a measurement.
{"formula": "Sr3Te2O9", "space_group": "P6_3/mmc", "property": "relaxed structure and formation energy", "method": {"name": "r²SCAN", "program": "dft", "known_error": "On oxides and halides in our tests, it missed measured formation enthalpies by 0.07 eV per atom and volumes by 1% on average. Its competing phases and elements may have used any of our builds. Put on one zero, their energies agreed within 0.13 meV per atom in nine of ten, but about one magnetic run in fifty ended in another state."}, "notes": ["A learned potential took the relaxation's first steps, and DFT finished it. No distortion of lower symmetry was looked for, except any that an order of spins or orbitals brings, so the crystal may be unstable against one.", "The values with spin–orbit coupling rest on a further run, with no atom moved. All the others leave it out.", "The hull is built from a list of measured and predicted phases of these elements, in the same method. Most of those were relaxed by a learned potential and then loosely by DFT, which in a few left the potential's cell as it was.", "A label such as Sr1 counts that element's sites, in the structure's order.", "The formation energy is relative to fcc Sr (ferromagnetic in r²SCAN, unlike the real metal; the moments lower that metal by about 8 meV per Sr atom), trigonal Te and O₂ molecules.", "Our list of phases has no other structure of this formula, so none was compared.", "The gap in r²SCAN is typically 20 to 30% too narrow, by our tests."], "values": {"formation_energy_eV_per_atom": -2.113, "energy_above_hull_meV_per_atom": 62, "cohesive_energy_eV_per_atom": 4.65, "band_gap_eV": 3.22, "gap_is_direct": true, "least_direct_gap_eV": 3.22, "density_g_per_cm3": 5.67, "volume_Å3_per_atom": 13.85, "magnetic_order": "none", "formation_energy_with_spin_orbit_eV_per_atom": -2.104, "band_gap_with_spin_orbit_eV": 3.22, "least_direct_gap_with_spin_orbit_eV": 3.22, "dimensions_of_bonding": 3, "is_polar": false, "nearest_neighbours_Å": {"Te–O": 1.86, "Sr–O": 2.57}, "neighbours": {"Sr1": "12 O (6 at 2.76 and 6 at 2.84 Å) [SrO₁₂ anticuboctahedron]", "Sr2": "12 O (3 at 2.57, 6 at 2.87 and 3 at 3.27 Å) [SrO₁₂ anticuboctahedron]", "Te": "6 O (3 at 1.86 and 3 at 2.04 Å) [TeO₆ octahedron, angles 76 to 102°]", "O1": "2 Te at 2.04 Å (89° apart) and 4 Sr (2 at 2.84 and 2 at 3.27 Å)", "O2": "1 Te at 1.86 Å and 4 Sr (1 at 2.57, 1 at 2.76 and 2 at 2.87 Å)"}, "shortest_distances_of_other_pairs_Å": {"Sr–Te": 3.51, "Sr–Sr": 3.61}, "lowest_mixture_of_other_formulas": [{"formula": "SrTeO4", "space_group": "Pbcn", "share_of_atoms": 0.643, "formation_energy_eV_per_atom": -1.962, "structure_is_from": "the Materials Project"}, {"formula": "Sr3TeO6", "space_group": "P-1", "share_of_atoms": 0.357, "formation_energy_eV_per_atom": -2.558, "structure_is_from": "the Materials Project"}], "energy_above_that_mixture_meV_per_atom": 62}, "structure": {"cell": {"a": 5.661, "c": 13.97}, "sites": [["Sr", "2c", "1/3", "2/3", 0.25], ["Sr", "4f", "1/3", "2/3", 0.5551], ["Te", "4e", 0, 0, 0.1477], ["O", "6h", 0.8519, 0.7038, 0.25], ["O", "12k", 0.1698, 0.3396, 0.089]], "relaxed_in": "r²SCAN", "before_relaxation": {"source": "a guess, made by putting other elements into another crystal's structure, and relaxing or resizing it with learned potentials", "space_group": "P6_3/mmc", "cell": {"a": 5.669, "c": 13.976}, "sites": [["Sr", "2c", "1/3", "2/3", 0.25], ["Sr", "4f", "1/3", "2/3", 0.5543], ["Te", "4e", 0, 0, 0.1474], ["O", "6h", 0.8514, 0.7028, 0.25], ["O", "12k", 0.1705, 0.341, 0.0886]]}}, "notes_on_the_results": {"notes": ["Through its 12 O, Sr1 shares faces with 8 Sr and 6 Te, and corners with 6 Sr. Through its 12 O, Sr2 shares faces with 8 Sr and 3 Te, and corners with 6 Sr and 6 Te. Through its 6 O, Te shares faces with 6 Sr and 1 Te, and corners with 6 Sr.", "The relaxed crystal is itself among the listed phases, one built by analogy with a form of Ba₃Te₂O₉.", "No moments survive from a start with parallel spins.", "The band gap is direct, at Γ."]}, "run_times": {"relaxation_and_ground_state": ["The learned potential PET-MAD, first guess at the structure, which DFT may not use (28 atoms): 10 s on 4 vCPUs (Intel Xeon).", "r²SCAN single point, 3 runs (28 atoms): from 12 s (32 k-points) to 20 s (147 k-points) on 4 vCPUs (AMD EPYC), summing to 49 s.", "r²SCAN relaxation (28 atoms, 32 k-points, 7 steps): 10 s on 16 vCPUs (AMD EPYC).", "r²SCAN single point with band energies (28 atoms, 32 k-points, bands at 38 k-points): 11 s on 16 vCPUs (AMD EPYC).", "r²SCAN single point with band energies (28 atoms, 32 k-points, bands at 3 k-points): 12 s on 4 vCPUs (AMD EPYC).", "r²SCAN+SOC single point with band energies (28 atoms, 32 k-points, bands at 7 k-points): 19 s on 16 vCPUs (AMD EPYC).", "Together these used 15 vCPU-minutes."]}}